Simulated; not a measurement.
{"formula": "BeInAlS4", "space_group": "I-4", "property": "refractive index and optical absorption", "method": {"name": "r²SCAN by independent particles, moved to HSE06's gap, without excitons, local fields, phonons or spin–orbit coupling", "program": "dft", "known_error": "In our tests on 54 crystals with direct gaps over 1.2 eV, it missed the refractive index measured below the gap by 3% on average, while Abbe numbers were about a quarter too high, and absorption near the edge was often only half the measured."}, "notes": ["The onsets share the error of HSE06's gap. In our tests on 150 semiconductors to which it gave 1 to 4 eV, HSE06 missed the measured gap by 0.3 eV on average, and was up to about 1 eV too narrow in ionic ones.", "The remaining notes are on the crystal's structure and ground state.", "The gap in r²SCAN is typically 20 to 30% too narrow, by our tests."], "values": {"refractive_index_at_long_wavelengths": 2.25, "electronic_permittivity": 5.05, "refractive_index_at_589_nm": 2.34, "birefringence_at_long_wavelengths": 0.0, "birefringence_at_589_nm": 0.0, "abbe_number": 19, "onset_of_direct_absorption_at_1_per_μm_eV": 3.48, "onset_above_band_gap_eV": 0.05, "onset_of_direct_absorption_at_10_per_μm_eV": 4.22, "direct_absorption_at_589_nm_per_μm": 0, "efficiency_of_an_ideal_solar_cell_0.5_μm_thick_by_direct_absorption_percent": 1.3}, "structure": {"cell": {"a": 5.403, "c": 10.062}, "sites": [["Be", "2a", 0, 0, 0], ["In", "2c", 0, 0.5, 0.25], ["Al", "2d", 0, 0.5, 0.75], ["S", "8g", 0.2174, 0.252, 0.8886]], "relaxed_in": "r²SCAN", "starting_structure": "a calculated one from the Alexandria database"}, "ground_state": {"method": "r²SCAN", "program": "dft", "energy_above_hull_meV_per_atom": 9, "magnetic_order": "none"}, "notes_on_the_results": {"notes": ["Every transition is moved up by 0.58 eV, which makes the least direct gap 3.43 eV, as in HSE06. That is also its band gap.", "The transition across r²SCAN's least direct gap, at Γ, is allowed: its Kane energy 2|p|²/m is 3.24 eV, as a mean over polarisations (4.9 across c and 0.00 along c). That is summed over the 2 transitions within about 0.03 eV of the lowest. Another strong transition lies only 0.07 eV higher, and isn't counted.", "The polarisations' onsets lie close together: their spread, from where one reaches 1 per μm to where all do, is 0.06 eV.", "Up to 10 eV, the mean ε₂, smoothed by 0.1 eV, has peaks of 2.4 at 4.5 eV, 6.4 at 5.6 eV and 10 at 7.5 eV."]}, "run_times": {"this_property": ["HSE06 single point with band energies (7 atoms, 75 k-points, bands at 6 k-points): 15 s on 16 vCPUs (AMD EPYC).", "r²SCAN single point with independent-particle optics (7 atoms, 5×5×5 k-mesh, 50 bands, k·p interpolation between the k-points): 23 s on 4 vCPUs (Intel Xeon).", "r²SCAN single point with independent-particle optics (7 atoms, 5×5×5 k-mesh, 1 k-point for the optics, 14 empty bands): 11 s on 4 vCPUs (Intel Xeon).", "Together these used 6.3 vCPU-minutes."]}}